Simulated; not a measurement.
{"formula": "ScTiSbO6", "space_group": "P-31c", "property": "spin–orbit splittings at the band edges", "method": {"name": "r²SCAN with spin–orbit coupling", "program": "dft", "known_error": "In our tests on 11 semiconductors with no atom heavier than tellurium, r²SCAN's split-off energies were typically 5% under the measured ones (in Carrier and Wei, arXiv:cond-mat/0403409), while its gaps are usually too narrow, and its spin splittings have had only one test against measurement (Sakano et al., arXiv:1205.3005)."}, "notes": ["The bands, and so the gap, were made self-consistent with spin–orbit coupling, with no atom moved.", "The crystal has an inversion, which with time reversal keeps every level twofold, so no band's spins are split.", "Coordinates of k are in the reciprocal axes of the conventional cell.", "The remaining notes are on the crystal's structure and ground state.", "In a wide-gap oxide of Ti, V, Nb, Ta, Mo or W, the gap in r²SCAN is typically 0 to 15% below the measured edge of absorption, by our tests."], "structure": {"cell": {"a": 5.103, "c": 9.12}, "sites": [["Sc", "2b", 0, 0, 0], ["Ti", "2c", "1/3", "2/3", 0.25], ["Sb", "2d", "2/3", "1/3", 0.25], ["O", "12i", 0.0025, 0.3497, 0.1334]], "relaxed_in": "r²SCAN", "starting_structure": "a calculated one from the Alexandria database"}, "values": {"r²SCAN_gap_without_the_coupling_eV": 3.19, "r²SCAN_gap_with_the_coupling_eV": 3.19, "valence_top_at": "near k = (0.16, 0.02, 0)", "conduction_bottom_at": "M", "valence_spin_splitting_meV": 0, "valence_spin_splitting_coefficient_α_eV_Å": 0, "conduction_spin_splitting_meV": 0, "conduction_spin_splitting_coefficient_α_eV_Å": 0}, "ground_state": {"method": "r²SCAN", "program": "dft", "energy_above_hull_meV_per_atom": 58, "magnetic_order": "none"}, "notes_on_the_results": {"notes": ["Without the coupling, neither edge is a threefold level that lies clear of the other bands, so no split-off energy is given."]}, "run_times": {"this_property": ["r²SCAN+SOC single point with band energies (18 atoms, 48 k-points, with a search for the band edges over many further k-points): 13 s on 16 vCPUs (AMD EPYC)."]}}